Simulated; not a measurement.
{"formula": "SnAs3Te6", "space_group": "P2_1/m", "property": "plasma frequency and Fermi velocity", "method": {"name": "r²SCAN+rVV10", "program": "The DFT code and BoltzTraP2 26.3.1", "known_error": "In our tests on 28 metals, its plasma frequencies missed the measured ones by 13% in the median and were mostly too high, most of all in the magnets Fe and FeSn, at 1.7 and 2.6 times the measured."}, "notes": ["BoltzTraP2 interpolated the bands from 1905 irreducible k-points. The sums over the Fermi surface are at 300 K, without spin–orbit coupling. The plasma frequency is Drude's, unscreened. All electrons are taken to have one mean free path λ, which isn't calculated. Correlations that make electrons heavier are left out."], "caution": "The crystal's structure or ground state is in some doubt; see the notes after the results.", "structure": {"cell": {"a": 15.183, "b": 4.057, "c": 10.047, "beta": 97.89}, "sites": [["Sn", "2e", -0.0597, 0.25, 0.138], ["As", "2e", 0.1325, 0.25, 0.5546], ["As", "2e", 0.4311, 0.25, 0.3659], ["As", "2e", 0.7028, 0.25, 0.9174], ["Te", "2e", 0.1277, 0.25, 1.0619], ["Te", "2e", 0.438, 0.25, 0.6379], ["Te", "2e", 0.4142, 0.25, 0.061], ["Te", "2e", 0.7098, 0.25, 0.6572], ["Te", "2e", 0.7806, 0.25, 0.293], ["Te", "2e", 0.9788, 0.25, 0.6531]], "relaxed_in": "r²SCAN+rVV10", "starting_structure": "a calculated one from the Alexandria database"}, "values": {"plasma_frequency_eV": 1.51, "rms_fermi_velocity_1e5_m_per_s": 3.03, "resistivity_times_mean_free_path_1e-16_ohm_m2": 72.4, "lowest_plasma_frequency_eV": 0.83, "highest_plasma_frequency_eV": 2.13, "resistivity_times_mean_free_path_along_best_axis_1e-16_ohm_m2": 39.4, "resistivity_times_mean_free_path_along_worst_axis_1e-16_ohm_m2": 197}, "ground_state": {"method": "r²SCAN+rVV10", "program": "dft", "energy_above_hull_meV_per_atom": 30, "magnetic_order": "none"}, "notes_on_the_results": {"notes": ["The plasma frequency is 2.13 eV along b, 1.26 at 20° from [101] and 0.83 at 3° from [10−1], with a root mean square of 1.51. On their own k-mesh, these sums have 0.29 states per eV and atom at the Fermi level.", "The resistivity times λ is 39.4 × 10⁻¹⁶ Ω m² along b, 90.7 at 20° from [101] and 197 at 3° from [10−1], with a harmonic mean of 72.4.", "The remaining notes are on the crystal's structure and ground state.", "The crystal's relaxation moved far from the starting structure."]}, "run_times": {"this_property": ["r²SCAN+rVV10 single point with band energies, 10 runs (20 atoms, 72 k-points): from 22 s (bands at 39 k-points) to 5.6 min (bands at 952 k-points) on 16 vCPUs (Intel Xeon), summing to 22 min.", "BoltzTraP2, band interpolation and Boltzmann transport, 5 runs (20 atoms, 5 bands): from 2 s (39 irreducible k-points) to 12 s (1,905 irreducible k-points) on 4 vCPUs (AMD EPYC), summing to 21 s.", "Together these used 5.8 vCPU-hours."]}}